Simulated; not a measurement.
{"formula": "Hf", "space_group": "P6_3/mmc", "property": "relaxed structure and ground state", "method": {"name": "r²SCAN", "program": "dft", "spin_orbit_shift_from": {"band gap": "r²SCAN+SOC"}, "in_general": "The crystal is relaxed with density functional theory in a plane-wave PAW code, using r²SCAN, a meta-GGA functional, with spin. DFT starts from a learned potential's guess (PET-MAD or PET-OMat) where that lies near the starting structure, and from the starting structure too where the guess goes far. A few collinear magnetic orders are tried wherever a moment survives, and the relaxation keeps the starting symmetry unless such an order lowers it. All this is at 0 K, for perfectly ordered crystals, without zero-point energy, spin–orbit coupling, a Hubbard U or long-range dispersion forces."}, "structure": {"cell": {"a": 3.198, "c": 5.047}, "sites": [["Hf", "2c", "1/3", "2/3", 0.25]], "relaxed_in": "r²SCAN", "starting_structure": "a measured one from the Crystallography Open Database", "before_relaxation": {"space_group": "P6_3/mmc", "cell": {"a": 3.196, "c": 5.051}, "sites": [["Hf", "2c", "1/3", "2/3", 0.25]]}}, "values": {"volume_Å3_per_atom": 22.36, "density_g_per_cm3": 13.26, "formation_energy_eV_per_atom": 0.0, "cohesive_energy_eV_per_atom": 6.36, "band_gap_eV": 0.0, "formation_energy_with_spin_orbit_eV_per_atom": 0.0, "band_gap_with_spin_orbit_eV": 0.0, "magnetic_order": "none"}, "measured": ["Measured at an unlisted temperature: a = 3.196 Å and c = 5.051 Å (Russell, Journal of Applied Physics 24, 232, 1953; COD 1539076). The relaxed volume is 0.1% larger."], "notes_on_the_results": {"notes": ["Relaxed Hf: space group P6_3/mmc, 2 atoms in the primitive cell, 22.36 Å³ per atom, 13.26 g/cm³", "Neighbours: Hf has 12 Hf (6 at 3.13 and 6 at 3.20 Å) [anticuboctahedron].", "Formation energy: 0.000 eV per atom, from hcp Hf (space group P6_3/mmc).", "Magnetism: no moments. No lower state came from starting with parallel spins.", "Band gap (r²SCAN): none, so it is a metal. The density of states at the Fermi level, averaged over about 0.1 eV, is 0.62 per eV per atom.", "In r²SCAN it is a metal with spin–orbit coupling and without it. The coupling raises the density of states at the Fermi level by 0.02 per eV per atom, to 0.64.", "In r²SCAN the coupling hardly changes the formation energy."]}, "run_times": {"this_calculation": ["r²SCAN single point, 3 runs (2 atoms): from 5 s (245 k-points, spin-polarised) to 21 s (1,521 k-points, spin-polarised, light settings) on 4 vCPUs (AMD EPYC), summing to 32 s.", "r²SCAN relaxation, 2 runs (2 atoms): 34 s (2,560 k-points, 5 steps) and 43 s (5,733 k-points, 4 steps) on 4 vCPUs.", "r²SCAN single point with band energies (2 atoms, 1,152 k-points, bands at 356 k-points): 11 s on 4 vCPUs (AMD EPYC).", "r²SCAN single point with density of states (2 atoms, 3,888 k-points): 17 s on 4 vCPUs (AMD EPYC).", "r²SCAN+SOC single point with density of states (2 atoms, 3,888 k-points): 30 s on 16 vCPUs (AMD EPYC).", "Together these used 17 vCPU-minutes."]}}